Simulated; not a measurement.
{"formula": "La3Ni2Si4", "space_group": "C2/m", "property": "plasma frequency and Fermi velocity", "method": {"name": "r²SCAN", "program": "The DFT code and BoltzTraP2 26.3.1", "known_error": "In our tests on 28 metals, its plasma frequencies missed the measured ones by 13% in the median and were mostly too high, most of all in the magnets Fe and FeSn, at 1.7 and 2.6 times the measured."}, "notes": ["BoltzTraP2 interpolated the bands from 853 irreducible k-points. The sums over the Fermi surface are at 300 K, without spin–orbit coupling. The plasma frequency is Drude's, unscreened. All electrons are taken to have one mean free path λ, which isn't calculated. Correlations that make electrons heavier are left out."], "values": {"plasma_frequency_eV": 3.1, "rms_fermi_velocity_1e5_m_per_s": 3.84, "resistivity_times_mean_free_path_1e-16_ohm_m2": 20.6, "lowest_plasma_frequency_eV": 2.11, "highest_plasma_frequency_eV": 3.77, "resistivity_times_mean_free_path_along_best_axis_1e-16_ohm_m2": 14.2, "resistivity_times_mean_free_path_along_worst_axis_1e-16_ohm_m2": 41.2}, "structure": {"cell": {"a": 11.43, "b": 4.06, "c": 8.401, "beta": 110.26}, "sites": [["La", "2a", 0, 0, 0], ["La", "4i", 0.3956, 0, 0.3248], ["Ni", "4i", 0.3159, 0, 0.6821], ["Si", "4i", 0.1461, 0, 0.4122], ["Si", "4i", 0.275, 0, 0.9317]], "relaxed_in": "r²SCAN", "starting_structure": "a guess, made by putting other elements into a structure that a learned potential had relaxed, and scaling its cell"}, "ground_state": {"method": "r²SCAN", "program": "dft", "energy_above_hull_meV_per_atom": 70, "magnetic_order": "none"}, "notes_on_the_results": {"notes": ["The plasma frequency is 3.77 eV along b, 3.18 along [10−1] and 2.11 at 20° from [101], with a root mean square of 3.10. On their own k-mesh, these sums have 0.51 states per eV and atom at the Fermi level.", "The resistivity times λ is 14.2 × 10⁻¹⁶ Ω m² along b, 19.7 along [10−1] and 41.2 at 20° from [101], with a harmonic mean of 20.6.", "The remaining notes are on the crystal's structure and ground state.", "Another structure of this formula, one from Alexandria in space group C2/m too but with its atoms arranged differently, lies 52 meV per atom below the crystal."]}, "run_times": {"this_property": ["r²SCAN single point with band energies, 5 runs (9 atoms, 240 k-points): from 7 s (bands at 134 k-points) to 16 s (bands at 320 k-points) on 16 vCPUs (AMD EPYC), summing to 57 s.", "BoltzTraP2, band interpolation and Boltzmann transport, 3 runs (9 atoms, 6 bands): from 3 s (134 irreducible k-points) to 4 s (853 irreducible k-points) on 4 vCPUs (Intel Xeon), summing to 10 s.", "Together these used 16 vCPU-minutes."]}}